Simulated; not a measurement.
{"material": "amorphous Si₃₁C₂₈H₂₆N₁₅ at 2.413 g/cm³", "family": "covalent amorphous films", "design": {"base": "C", "second": "H", "second_percent": 26, "third": "N", "third_percent": 15, "fourth": "Si", "fourth_percent": 31, "packing": 95}, "nominal_atomic_percent": {"C": 28.0, "H": 26.0, "N": 15.0, "Si": 31.0}, "method": "One cell of this glass, which learned potentials quenched from the melt and DFT then relaxed. One cell's values scatter about the glass's. Springs hindered gas molecules from forming while it was hot, and where there is Si they also hinder any O from bonding to C or H. The density is an input. So fast a quench leaves far more dangling bonds than a real film has, and the composition may really crystallise or unmix. VASP then calculated the cells in r²SCAN+rVV10 at one k-point, without spin. A cell counts as relaxed if no force is over 0.15 eV/Å. A learned potential proposes how the ions follow a strain or a field, and directions in which it slides are pinned. That can leave one cell's modulus a fifth too high. The moduli are Voigt's averages, an upper bound. Neighbours are counted within 0.4 Å of the sum of their covalent radii but not across four-membered rings, and their means are over the atoms other than hydrogen. The mean bond length averages each kind of bond's median, and leaves out bonds to hydrogen. The formation energy is from the elements' crystals and molecules, whose runs had their own cutoff and k-meshes, with no correction. The electrons' responses are plain r²SCAN's. The spectrum is of independent electrons on a finer mesh, with the empty bands raised by HSE06's shift. The index is at 633 nm, from ε∞ in a finite field, with that spectrum's dispersion. A defect's absorption can pull a cell's index below √ε∞.", "check_against_measurements": {"summary": "Against measurements on deposited films, at their measured densities, this method's mean error, and its root-mean-square error in a change, were: Young's modulus 15% high and 31% (9 cases, and 4 with no value); index 31% high and 76% (10 cases, and 7 with no value); dielectric constant κ 4% low and 23% (13 cases, and 1 with no value). Over amorphous materials of all sorts, they were 1% high and 2% for 50 bond lengths, and 1% high and 13% for 53 coordination numbers. The index did no better than predicting no change. No formation energy or thermal conductivity was compared.", "properties": {"Young's modulus": {"bar": "missed, with an error in a change of 31%, against a bar of 22% and 143% for predicting no change", "least_change_taken_as_resolved": "37%"}, "dielectric constant κ": {"bar": "missed, with an error in a change of 23%, against a bar of 15% and 40% for predicting no change", "least_change_taken_as_resolved": "27%"}, "mean bond length": {"bar": "missed, with an error in a change of 2.7% among films, against a bar of 2% and 22% for predicting no change", "least_change_taken_as_resolved": "4%"}, "mean coordination number": {"bar": "missed, with an error in a change of 13% (15% among films), against a bar of 10% and 69% for predicting no change", "least_change_taken_as_resolved": "17%"}}, "failed": {"refractive index": "an error in a change of 76%, against a bar of 3.5% and 18% for predicting no change"}}, "atoms_in_the_cell": {"C": 34, "H": 31, "N": 19, "Si": 37}, "density_g_per_cm3": 2.413, "youngs_modulus_gpa": 178.941, "mean_coordination": 3.7, "mean_bond_length_angstrom": 1.82, "formation_energy_ev_per_atom": -0.23, "pressure_gpa": -2.176, "bulk_modulus_gpa": 105.773, "shear_modulus_gpa": 73.454, "hse06_gap_between_levels_at_gamma_ev": 0.793, "failures": ["It gave no response to a field. Its ε∞ was very uneven or far too large, as a level in the gap can make it, and is left out."], "structure_from_the_learned_potential": {"cubic_cell_side_angstrom": 10.629, "positions_angstrom": {"C": [[10.411, 0.048, 6.714], [8.156, 1.512, 8.09], [3.738, 7.717, 3.983], [2.203, 1.239, 9.416], [0.167, 10.5, 0.965], [1.33, 2.575, 1.189], [5.335, 0.85, 7.305], [10.477, 5.04, 1.513], [7.646, 10.018, 5.767], [6.103, 3.757, 1.245], [5.001, 5.294, 6.338], [5.196, 0.891, 10.327], [9.392, 0.199, 1.585], [7.601, 6.672, 6.103], [9.386, 0.521, 3.166], [7.312, 4.308, 8.764], [0.391, 6.876, 7.064], [3.405, 5.012, 8.73], [2.733, 7.44, 2.99], [2.473, 2.119, 8.393], [0.577, 10.391, 5.426], [5.436, 7.495, 1.305], [1.418, 8.321, 3.009], [9.845, 2.508, 10.103], [6.048, 3.456, 8.76], [7.296, 3.208, 6.066], [8.778, 7.514, 0.045], [7.979, 0.482, 9.24], [8.422, 2.277, 5.45], [0.541, 5.236, 2.557], [3.499, 9.273, 8.714], [2.912, 9.547, 0.751], [1.304, 7.549, 6.024], [4.973, 6.975, 4.183]], "H": [[10.134, 7.473, 7.299], [9.053, 7.542, 1.098], [0.846, 2.368, 2.139], [3.297, 5.986, 8.23], [3.129, 9.581, 7.735], [1.638, 10.425, 5.709], [0.352, 0.769, 7.31], [10.335, 9.79, 7.358], [7.416, 2.064, 0.674], [9.622, 7.161, 10.081], [9.372, 2.801, 5.581], [7.941, 6.831, 10.547], [8.808, 9.908, 1.481], [5.53, 0.456, 0.64], [5.935, 8.214, 0.645], [3.549, 8.603, 4.583], [5.024, 10.263, 2.012], [8.62, 10.237, 9.071], [8.472, 8.503, 10.336], [7.366, 5.093, 9.523], [6.53, 3.398, 5.333], [0.892, 8.568, 9.418], [0.912, 6.774, 8.02], [0.672, 7.763, 2.429], [7.959, 8.534, 8.166], [5.553, 6.542, 0.778], [1.96, 6.788, 5.587], [3.884, 2.869, 0.182], [5.339, 4.549, 1.192], [0.016, 9.64, 0.305], [1.992, 8.233, 6.533]], "N": [[7.645, 6.273, 3.127], [2.943, 4.658, 4.186], [8.619, 3.559, 3.017], [9.841, 5.327, 4.919], [5.652, 8.562, 6.724], [3.956, 2.191, 2.699], [0.59, 2.839, 4.251], [4.783, 0.025, 4.503], [1.152, 4.606, 9.718], [5.808, 4.172, 3.689], [9.448, 8.186, 4.32], [3.064, 2.075, 5.445], [3.046, 4.792, 1.384], [1.979, 0.516, 3.279], [2.679, 7.032, 0.045], [1.422, 4.192, 6.603], [9.451, 4.38, 7.474], [6.647, 1.458, 3.076], [6.984, 9.128, 3.201]], "Si": [[1.652, 9.95, 2.038], [5.892, 10.496, 3.15], [6.575, 2.221, 7.472], [8.437, 9.588, 4.088], [7.781, 4.852, 6.99], [5.553, 2.777, 2.726], [2.383, 5.544, 2.817], [0.507, 8.589, 4.679], [2.028, 3.461, 5.15], [8.59, 1.315, 0.213], [5.684, 6.879, 5.947], [2.638, 5.363, 10.36], [10.118, 4.115, 3.736], [8.907, 3.181, 8.624], [8.233, 1.929, 3.636], [3.836, 2.037, 7.082], [6.33, 7.48, 2.94], [4.67, 4.2, 7.714], [0.459, 0.997, 4.036], [8.7, 0.762, 6.519], [4.636, 5.088, 4.589], [7.231, 4.609, 2.717], [2.288, 8.501, 9.88], [8.679, 6.615, 4.574], [10.604, 5.16, 6.526], [5.715, 10.279, 5.975], [3.042, 3.045, 1.474], [0.767, 1.353, 10.564], [6.127, 10.609, 8.994], [5.231, 8.414, 8.602], [5.651, 2.723, 10.372], [3.599, 7.871, 1.286], [3.429, 1.123, 4.025], [0.243, 3.77, 0.252], [3.515, 0.055, 10.006], [7.493, 8.42, 6.779], [1.958, 3.929, 8.272]]}}, "structure_relaxed_by_dft": {"cubic_cell_side_angstrom": 10.629, "positions_angstrom": {"C": [[10.43, 0.033, 6.726], [8.179, 1.502, 8.103], [3.725, 7.727, 4.01], [2.169, 1.244, 9.426], [0.136, 10.533, 0.953], [1.278, 2.643, 1.235], [5.359, 0.842, 7.3], [10.582, 5.399, 1.349], [7.645, 10.004, 5.78], [6.098, 3.749, 1.265], [5.005, 5.269, 6.359], [5.183, 0.871, 10.325], [9.368, 0.209, 1.607], [7.598, 6.651, 6.091], [9.383, 0.503, 3.186], [7.318, 4.312, 8.784], [0.382, 6.861, 7.064], [3.399, 4.981, 8.748], [2.736, 7.478, 2.977], [2.448, 2.07, 8.372], [0.592, 10.358, 5.443], [5.429, 7.494, 1.294], [1.402, 8.327, 2.997], [9.807, 2.547, 10.15], [6.056, 3.444, 8.784], [7.3, 3.207, 6.067], [8.725, 7.606, 0.055], [7.992, 0.44, 9.238], [8.413, 2.268, 5.463], [0.486, 5.181, 2.532], [3.486, 9.266, 8.702], [2.885, 9.537, 0.727], [1.304, 7.522, 6.028], [4.976, 6.952, 4.181]], "H": [[10.112, 7.45, 7.284], [9.231, 7.752, 1.011], [0.829, 2.358, 2.178], [3.296, 5.952, 8.236], [3.144, 9.594, 7.715], [1.663, 10.363, 5.712], [0.361, 0.785, 7.299], [10.355, 9.79, 7.398], [7.329, 2.069, 0.531], [9.473, 7.465, 9.902], [9.371, 2.787, 5.573], [8.115, 6.705, 0.127], [8.78, 9.918, 1.485], [5.505, 0.42, 0.642], [5.921, 8.208, 0.623], [3.466, 8.471, 4.763], [5.015, 10.226, 1.992], [8.638, 10.198, 9.061], [8.079, 8.453, 10.445], [7.362, 5.104, 9.539], [6.535, 3.405, 5.329], [0.843, 8.581, 9.418], [0.889, 6.744, 8.031], [0.659, 7.745, 2.426], [8.065, 8.508, 8.142], [5.536, 6.528, 0.782], [1.958, 6.76, 5.579], [3.824, 2.868, 0.197], [5.295, 4.505, 1.234], [10.613, 9.691, 0.265], [1.996, 8.211, 6.53]], "N": [[7.638, 6.242, 3.119], [2.93, 4.636, 4.19], [8.631, 3.528, 2.995], [9.851, 5.302, 4.901], [5.652, 8.542, 6.717], [3.946, 2.177, 2.697], [0.593, 2.789, 4.292], [4.785, 0.016, 4.496], [1.158, 4.533, 9.732], [5.814, 4.137, 3.722], [9.442, 8.161, 4.327], [3.067, 2.05, 5.456], [3.064, 4.823, 1.402], [1.975, 0.504, 3.27], [2.666, 7.029, 0.02], [1.408, 4.177, 6.604], [9.442, 4.396, 7.479], [6.647, 1.432, 3.071], [6.982, 9.103, 3.21]], "Si": [[1.635, 9.948, 2.019], [5.886, 10.47, 3.14], [6.591, 2.215, 7.476], [8.43, 9.566, 4.108], [7.763, 4.856, 6.995], [5.545, 2.757, 2.744], [2.32, 5.559, 2.832], [0.506, 8.562, 4.674], [2.027, 3.439, 5.156], [8.581, 1.311, 0.191], [5.686, 6.856, 5.944], [2.609, 5.352, 10.372], [10.156, 4.087, 3.695], [8.913, 3.201, 8.64], [8.229, 1.922, 3.647], [3.848, 2.022, 7.09], [6.321, 7.452, 2.935], [4.674, 4.181, 7.743], [0.469, 0.98, 4.062], [8.712, 0.745, 6.529], [4.628, 5.074, 4.599], [7.231, 4.578, 2.719], [2.256, 8.489, 9.855], [8.681, 6.58, 4.56], [10.592, 5.145, 6.509], [5.722, 10.261, 5.966], [3.019, 3.071, 1.486], [0.732, 1.438, 10.594], [6.128, 10.59, 8.982], [5.241, 8.401, 8.598], [5.756, 2.676, 10.401], [3.576, 7.853, 1.282], [3.429, 1.108, 4.022], [0.15, 3.895, 0.346], [3.502, 0.043, 9.992], [7.514, 8.39, 6.782], [1.93, 3.907, 8.28]]}}, "run_times": ["melt and quenches on learned NEPs in LAMMPS, and an anneal on PET-MAD-S 1.6, 6 runs (121 to 123 atoms): 6,033 to 8,144 s each on 4 vCPUs (AMD EPYC).", "r²SCAN+rVV10 relaxation in VASP, 6 runs (121 to 123 atoms): 543 to 1,271 s each on 16 vCPUs (AMD EPYC, Intel Xeon).", "r²SCAN response to a field in VASP, 4 runs (121 to 122 atoms): 993 to 2,095 s each on 16 vCPUs (AMD EPYC, Intel Xeon).", "r²SCAN+rVV10 force constants in VASP, 4 runs (121 to 122 atoms): 370 to 840 s each on 16 vCPUs (AMD EPYC, Intel Xeon).", "r²SCAN+rVV10 elastic constants in VASP, 6 runs (121 to 123 atoms): 774 to 1,353 s each on 16 vCPUs (AMD EPYC, Intel Xeon).", "HSE06 levels in VASP, 4 runs (121 to 122 atoms): 110 to 237 s each on 16 vCPUs (AMD EPYC).", "r²SCAN optical spectrum in VASP, 4 runs (121 to 122 atoms): 387 to 707 s each on 16 vCPUs (AMD EPYC, Intel Xeon)."]}